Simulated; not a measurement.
{"formula": "LuScO2I2", "space_group": "C2/m", "property": "refractive index and optical absorption", "method": {"name": "r²SCAN+rVV10 by independent particles, moved to HSE06's gap, without excitons, local fields, phonons or spin–orbit coupling", "program": "dft", "known_error": "In our tests on 54 crystals with direct gaps over 1.2 eV, it missed the refractive index measured below the gap by 3% on average, while Abbe numbers were about a quarter too high, and absorption near the edge was often only half the measured."}, "notes": ["Local fields would lower the index and the absorption most for light polarised perpendicular to its layers. In our tests on four layered semiconductors, that index less the one within the layers was 0.2 to 0.6 too high, so a large birefringence may be half the real one, and a small one many times too small or of the wrong sign. If p, d or f levels of I form a band edge, spin–orbit coupling mixes them, which can brighten a weak or forbidden transition, though not one that parity forbids, and can shrink the spread between polarisations.", "r²SCAN puts lutetium's filled 4f level too high, so it may form the valence top here or mix into it, where a real crystal's doesn't.", "The onsets share the error of HSE06's gap. In our tests on 150 semiconductors to which it gave 1 to 4 eV, HSE06 missed the measured gap by 0.3 eV on average, and was up to about 1 eV too narrow in ionic ones.", "Coordinates of k are in the reciprocal axes of the conventional cell.", "The remaining notes are on the crystal's structure and ground state.", "The gap in r²SCAN+rVV10 is typically 20 to 30% too narrow, by our tests.", "With spin–orbit coupling a gap in r²SCAN+rVV10 is usually too narrow, so it needn't be nearer the real one than the gap without."], "caution": "Some of these results are doubtful; see the notes after them.", "structure": {"cell": {"a": 19.478, "b": 3.913, "c": 7.362, "beta": 91.58}, "sites": [["Lu", "4i", 0.1937, 0, 0.1226], ["Sc", "4i", 0.2042, 0, 0.6219], ["O", "4i", 0.2555, 0, 0.3769], ["O", "4i", 0.2541, 0, 0.8745], ["I", "4i", 0.0818, 0, 0.8354], ["I", "4i", 0.3998, 0, 0.6466]], "relaxed_in": "r²SCAN+rVV10", "starting_structure": "a calculated one, made by putting other elements into a structure from the Materials Project or the Crystallography Open Database and relaxing it with the learned potential PET-OMat"}, "values": {"refractive_index_at_long_wavelengths": 2.1, "electronic_permittivity": 4.41, "refractive_index_at_589_nm": 2.16, "refractive_index_at_589_nm_by_polarisation": {"nearly perpendicular to the bc plane": 2.13, "along b": 2.14, "at 9° from c": 2.22}, "birefringence_at_long_wavelengths": 0.075, "birefringence_at_589_nm": 0.086, "abbe_number": 24, "onset_of_direct_absorption_at_1_per_μm_eV": 4.16, "onset_above_band_gap_eV": 0.69, "onset_of_direct_absorption_at_10_per_μm_eV": 4.76, "direct_absorption_at_589_nm_per_μm": 0, "efficiency_of_an_ideal_solar_cell_0.5_μm_thick_by_direct_absorption_percent": 0.1}, "ground_state": {"method": "r²SCAN+rVV10", "program": "dft", "energy_above_hull_meV_per_atom": 7, "magnetic_order": "none"}, "notes_on_the_results": {"notes": ["Every transition is moved up by 0.92 eV, which makes the least direct gap 3.76 eV, as in HSE06. The band gap in HSE06 is 3.47 eV, and without phonons nothing is absorbed between the two.", "The transition across r²SCAN+rVV10's least direct gap, at the zone-boundary point k = (1, 0, 0), is weak: its Kane energy 2|p|²/m is 0.03 eV, as a mean over polarisations. That is summed over the 2 transitions within about 0.03 eV of the lowest. The first transition at that point whose mean Kane energy is 1 eV or more lies 1.04 eV higher.", "Direct absorption that is under 1 per μm, but can still matter in a thick piece, begins at the least direct gap of 3.76 eV.", "Some polarisation reaches 1 per μm at 4.12 eV, and at 4.52 eV all of them do, a spread of 0.40 eV. The first polarisation lies along b and the last at 43° from c, 90° apart. In between, the strongest absorption falls back to 1.7 per μm, at 4.47 eV.", "Up to 11 eV, the mean ε₂, smoothed by 0.1 eV, has peaks of 5.3 at 6.7 eV and 6.6 at 8.6 eV.", "Spin–orbit coupling, which is left out, narrows the least direct gap by 0.15 eV, and may move the onsets by as much."]}, "run_times": {"this_property": ["HSE06 single point with band energies (12 atoms, 36 k-points, bands at 4 k-points): 37 s on 16 vCPUs (Intel Xeon).", "r²SCAN+rVV10 single point with independent-particle optics (12 atoms, 60 k-points, 30-point k-mesh for the optics, 155 bands, k·p interpolation between the k-points): 97 s on 4 vCPUs (Intel Xeon).", "r²SCAN+rVV10 single point with independent-particle optics (12 atoms, 60 k-points, 1 k-point for the optics, 44 empty bands): 53 s on 4 vCPUs (Intel Xeon).", "Together these used 20 vCPU-minutes."]}}